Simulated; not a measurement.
{"fragment": "CHNH2", "formula": "CH3N", "face": "Ti₅Si₃(0001)", "about": "Part of a network of reactions for the thermal atomic layer deposition of Ti5Si3 on itself. The slab was cut from the crystal at rev-vdW-DF2's lattice (a = 7.444, c = 5.105 Å), and is 7.7 Å thick, with its lowest 53% of atoms held and Si and Ti outermost. In rev-vdW-DF2 it had the lowest surface energy of 13 endings of 3 low-index faces that aren't polar, each in its smallest cell, at chemical potentials midway between those of the film's equilibria with its two neighbouring solids. It's a magnet in rev-vdW-DF2, with up to 0.3 μB on an atom, and the learned potentials that proposed its structures take no spin. In rev-vdW-DF2's tests of this slab with Cl, CO and an adatom, a finer k-mesh than the energies' moved an energy of adsorption by up to 0.005 eV (0.2%), and more held layers by 0.08 eV (3.8%), where the percentages are of those energies' mean size. The moments lie in the slab's held underside, and the calculated crystal has none. They vary by a few μB a cell with the method and the k-mesh, at little cost in energy. r²SCAN+rVV10 would make the clean slab a stronger magnet, and 10 meV an atom lower than without spin, but that state isn't used.", "method": "Plane-wave PAW DFT. rev-vdW-DF2 made the structures and vibrations, from starts that learned potentials proposed, and r²SCAN+rVV10, optB88-vdW and RPBE are single points on those structures. optB88-vdW is close kin to rev-vdW-DF2, so their agreement shows little, and RPBE has no dispersion, so it binds large fragments too weakly. A star marks what is adsorbed. Each fragment is alone in its cell on a clean face, where a film that grows is crowded and rough. Energies are electronic, with no zero-point energy unless they say so. The slab is Ti54Si36, with its lowest 48 atoms held, in a cell of 1.44 nm² by 22.5 Å, with a dipole correction. Its k-mesh is 2×2 shifted for structures and 3×3 shifted for energies, which are extrapolated from a Gaussian smearing of 0.2 eV. Each energy had a search for lower electronic states. rev-vdW-DF2's also tested for a magnet, and the other methods have spin only where it found one. Free molecules and solids were relaxed in rev-vdW-DF2 too, in cells and meshes of their own, and each method has one cutoff for them and the slab. Atoms count as bonded within 1.22 times the sum of their covalent radii plus 0.1 Å, and hollows of different stacking aren't told apart. Wavenumbers are with the slab held still, so by the reduced mass the stretch of a bond to one of its atoms is too low, by up to about half where that atom is much the lighter.", "search": "The learned potential PET-MAD relaxed 40 starts, which were made by docking it at random sites. It then tried 16 changes to the lowest. Another learned potential relaxed 96 more starts. DFT relaxed 2 of the proposed structures.", "known_errors": ["Against 9 binding energies of H, O and small molecules on Ru, Rh and Ir, derived from measurements, the mean absolute error was 0.33 eV (29% of the mean size) in rev-vdW-DF2, 0.49 (43%) in r²SCAN+rVV10, 0.33 (29%) in optB88-vdW and 0.29 (25%) in RPBE. In rev-vdW-DF2, all of them were too strong. RPBE's error is mostly that of NH₃ and two alkanes, which it binds too weakly or not at all. In rev-vdW-DF2, 7 differences between them of over 0.2 eV (0.61 on average) were 25% off, and 100% had the right sign. So rev-vdW-DF2 missed our pass mark (0.2 eV and 25%, with differences under 50% off and 85% right in sign). Trends between faces are barely tested. No measured case had a halogen, a precursor or a large ligand, or was on Mo or a compound.", "A random 75 early fragments were searched again, about three times as hard and from another seed. In rev-vdW-DF2 that found a state over 0.1 eV lower (3% of a mean formation energy) in 6 of them, by at most 0.8 eV. The larger ones among them had had about 50 to 65 starts on PET-MAD, where later ones have 112."], "first_starts_that_became_something_else_on_PET-MAD": {"CNH2* + H*": 1}, "formation_energy_eV": {"reaction": "CH4(g) + NH3(g) → CHNH2* + 2 H2(g)", "rev-vdW-DF2": -0.22, "r²SCAN+rVV10": -0.14, "optB88-vdW": -0.17, "RPBE": 0.75, "range": "0.97 eV, 303% of their mean size (0.08 eV without RPBE)", "signs": "differ, but only by RPBE's"}, "in_rev-vdW-DF2": {"bonded": "C to 3 Ti; H to 1 Ti; N to 1 Ti", "bonds_to_the_slab_Å": {"C1–Ti(s)": [2.14, 2.21, 2.26], "H2–Ti(s)": [2.02], "N3–Ti(s)": [2.15]}, "own_bonds_Å": {"C1–H2": 1.14, "C1–N3": 1.46, "N3–H4": 1.02, "N3–H5": 1.02}, "bader_charge_e": -0.92, "bader_charges_e": {"C1": -0.52, "H2": -0.08, "N3": -1.09, "H4": 0.37, "H5": 0.39}, "work_function_eV": {"clean": 4.54, "with_it": 4.13}, "d_band_centre_of_the_bonded_atoms_when_clean_eV": 0.95, "moment_of_the_cell_μB": {"clean": 2.07, "with_it": 2.51}, "largest_move_of_a_slab_atom_Å": 0.21, "wavenumbers_cm-1": "190 240 335 380 454 596 638 800 1011 1082 1307 1552 2514 3336 3442", "poses_and_their_eV_above_it_on_the_structures_mesh": [["C to 3 Ti; H to 1 Ti; N to 1 Ti", 0.0], ["C to 1 Si and 2 Ti; H to 1 Ti; N to 1 Ti", 0.3]], "structure_Å": "C1 0.00 0.00 1.18; H2 -0.82 0.63 1.68; N3 0.09 -1.24 1.95; H4 -0.72 -1.46 2.55; H5 0.96 -1.40 2.45; Ti(s) -0.06 -1.85 -0.11; Ti(s) -1.54 0.77 -0.20; Ti(s) 1.51 0.81 -0.09"}, "doubts": ["Some of these results are doubtful; see the notes after them."], "notes_on_the_results": {"doubts": ["It has no spin in r²SCAN+rVV10, which would make the slab a stronger magnet. Its energy includes rev-vdW-DF2's change with spin less the clean slab's, of -0.02 eV.", "It had the program's warning on its electronic state: unconfirmed state."]}, "run_times": ["a search for a fragment's poses with the learned potential PET-MAD (95 atoms): 291 s on 16 vCPUs (Intel Xeon).", "relaxations with a learned potential, and not DFT (95 atoms): 13 s on one shared H100.", "rev-vdW-DF2 relaxation of a slab, 3 runs (90 to 95 atoms): 360 to 687 s each on 16 vCPUs (AMD EPYC).", "rev-vdW-DF2 single point on a slab, with a search for lower electronic states, 5 runs (90 to 95 atoms): 58 to 2,087 s each on 16 vCPUs (AMD EPYC, Intel Xeon).", "r²SCAN+rVV10 single point on a slab, with a search for lower electronic states, 2 runs (90 to 95 atoms): 187 to 200 s each on 16 vCPUs (AMD EPYC, Intel Xeon).", "optB88-vdW single point on a slab, with a search for lower electronic states, 2 runs (90 to 95 atoms): 1,603 to 1,754 s each on 16 vCPUs (AMD EPYC, Intel Xeon).", "RPBE single point on a slab, with a search for lower electronic states, 2 runs (90 to 95 atoms): 796 to 799 s each on 16 vCPUs (AMD EPYC).", "rev-vdW-DF2 force constants of an adsorbate by finite differences in the DFT code (95 atoms): 1,539 s on 16 vCPUs (AMD EPYC)."]}